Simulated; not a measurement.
{"formula": "CrO3", "space_group": "Amm2", "property": "refractive index and optical absorption", "method": {"name": "r²SCAN+rVV10 by independent particles, moved to HSE06's gap, without excitons, local fields, phonons or spin–orbit coupling", "program": "dft", "known_error": "In our tests on 54 crystals with direct gaps over 1.2 eV, it missed the refractive index measured below the gap by 3% on average, while Abbe numbers were about a quarter too high, and absorption near the edge was often only half the measured."}, "notes": ["Local fields would lower the index and the absorption most for light polarised perpendicular to its chains.", "The chromate ion also absorbs light below this gap, by an excitation within the ion, so the gap is no edge of absorption. The onsets and the Abbe number are then too high, and the index too low.", "The onsets share the error of HSE06's gap. We have no test on chromates, and in our tests on 35 oxides of other early transition metals with wide gaps, HSE06 lay 1.0 eV above the measured edge of absorption on average.", "Coordinates of k are in the reciprocal axes of the conventional cell.", "The remaining notes are on the crystal's structure and ground state.", "The gap in r²SCAN+rVV10 is typically 20 to 30% too narrow, by our tests."], "structure": {"cell": {"a": 3.04, "b": 7.381, "c": 5.146}, "sites": [["Cr", "2a", 0, 0, 0], ["O", "2b", 0.5, 0, 0.172], ["O", "4d", 0, 0.1695, 0.8173]], "relaxed_in": "r²SCAN+rVV10", "starting_structure": "a calculated one from the Alexandria database"}, "values": {"refractive_index_at_long_wavelengths": 2.14, "electronic_permittivity": 4.56, "refractive_index_at_589_nm": 2.24, "refractive_index_at_589_nm_by_polarisation": {"along a": 2.2, "along b": 2.46, "along c": 2.06}, "birefringence_at_long_wavelengths": 0.322, "birefringence_at_589_nm": 0.396, "abbe_number": 14, "onset_of_direct_absorption_at_1_per_μm_eV": 3.47, "onset_above_band_gap_eV": 0.65, "onset_of_direct_absorption_at_10_per_μm_eV": 3.65, "direct_absorption_at_589_nm_per_μm": 0, "efficiency_of_an_ideal_solar_cell_0.5_μm_thick_by_direct_absorption_percent": 1.1}, "measured": ["Measured on CrO3 (Ama2): refractive index 1.722 (film, at 248 nm).", "Measured on CrO3 (Ama2): refractive index 1.874 (film, at 564 nm).", "Measured on CrO3 (Ama2): refractive index 1.634 (film, at 193 nm)."], "ground_state": {"method": "r²SCAN+rVV10", "program": "dft", "energy_above_hull_meV_per_atom": 101, "magnetic_order": "none"}, "notes_on_the_results": {"notes": ["Every transition is moved up by 1.23 eV, which makes the least direct gap 3.47 eV, as in HSE06. The band gap in HSE06 is 2.81 eV, and without phonons nothing is absorbed between the two.", "The transition across r²SCAN+rVV10's least direct gap, at a point near k = (0.44, 1, 0), is weak: its Kane energy 2|p|²/m is 0.18 eV, as a mean over polarisations (0.00 along a, 0.53 along b and 0.00 along c). The first transition at that point whose mean Kane energy is 1 eV or more lies 2.61 eV higher.", "Some polarisation reaches 1 per μm at 3.47 eV, and at 3.92 eV all of them do, a spread of 0.46 eV. By axis, it is first reached at 3.69 eV along a, 3.47 eV along b and 3.92 eV along c.", "Up to 10 eV, the mean ε₂, smoothed by 0.1 eV, has peaks of 8.2 at 5.1 eV, 6.1 at 7.2 eV and 6.1 at 8.4 eV.", "Sunlight (AM1.5G) offers 3.0 mA/cm² above the band gap of 2.81 eV, of which a film 500 nm thick on a mirror, with no reflection at its front, absorbs 0.5 by direct transitions. With only the radiative loss of a perfect absorber with that gap, a film's efficiency would be 1.1%. With so indirect a gap a real film also absorbs with a phonon's help, as silicon does, and could be far more efficient.", "The remaining notes are on the crystal's structure and ground state.", "Another structure of this formula, one from the Materials Project in space group Ama2, lies 59 meV per atom below the crystal."]}, "run_times": {"this_property": ["HSE06 single point with band energies (4 atoms, 150 k-points, bands at 6 k-points): 6 s on 16 vCPUs (Intel Xeon).", "r²SCAN+rVV10 single point with independent-particle optics (4 atoms, 288 k-points, 144-point k-mesh for the optics, 35 bands, k·p interpolation between the k-points): 28 s on 4 vCPUs (Intel Xeon).", "r²SCAN+rVV10 single point with independent-particle optics (4 atoms, 288 k-points, 1 k-point for the optics, 12 empty bands): 16 s on 4 vCPUs (Intel Xeon).", "Together these used 4.5 vCPU-minutes."]}}